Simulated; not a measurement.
{"formula": "Ag3Zn2Ga6", "space_group": "R-3m", "property": "plasma frequency and Fermi velocity", "method": {"name": "r²SCAN", "program": "The DFT code and BoltzTraP2 26.3.1", "known_error": "In our tests on 28 metals, its plasma frequencies missed the measured ones by 13% in the median and were mostly too high, most of all in the magnets Fe and FeSn, at 1.7 and 2.6 times the measured."}, "notes": ["BoltzTraP2 interpolated the bands from 6302 irreducible k-points. The sums over the Fermi surface are at 300 K, without spin–orbit coupling. The plasma frequency is Drude's, unscreened. All electrons are taken to have one mean free path λ, which isn't calculated. Correlations that make electrons heavier are left out."], "values": {"plasma_frequency_eV": 7.56, "rms_fermi_velocity_1e5_m_per_s": 10.9, "resistivity_times_mean_free_path_1e-16_ohm_m2": 9.97, "lowest_plasma_frequency_eV": 5.7, "highest_plasma_frequency_eV": 8.34, "resistivity_times_mean_free_path_along_best_axis_1e-16_ohm_m2": 8.39, "resistivity_times_mean_free_path_along_worst_axis_1e-16_ohm_m2": 16.0}, "structure": {"cell": {"a": 3.028, "c": 69.784}, "sites": [["Ag", "3a", 0, 0, 0], ["Ag", "6c", 0, 0, 0.2704], ["Zn", "6c", 0, 0, 0.4564], ["Ga", "6c", 0, 0, 0.0939], ["Ga", "6c", 0, 0, 0.1815], ["Ga", "6c", 0, 0, 0.3648]], "relaxed_in": "r²SCAN", "starting_structure": "a calculated one from the Alexandria database"}, "ground_state": {"method": "r²SCAN", "program": "dft", "energy_above_hull_meV_per_atom": 90, "magnetic_order": "none"}, "notes_on_the_results": {"notes": ["The plasma frequency is 8.34 eV in the ab plane and 5.70 along c, with a root mean square of 7.56. On their own k-mesh, these sums have 0.31 states per eV and atom at the Fermi level.", "The resistivity times λ is 8.39 × 10⁻¹⁶ Ω m² in the ab plane and 16.0 along c, with a harmonic mean of 9.97."]}, "run_times": {"this_property": ["r²SCAN single point with band energies, 18 runs (11 atoms, 361 k-points): from 8 s (bands at 60 k-points) to 60 s (bands at 1,050 k-points) on 16 vCPUs (AMD EPYC), summing to 10 min.", "BoltzTraP2, band interpolation and Boltzmann transport, 5 runs (11 atoms, 9 bands): from 11 s (306 irreducible k-points) to 36 s (2,312 irreducible k-points) on 4 vCPUs (AMD EPYC), summing to 1.7 min.", "BoltzTraP2, band interpolation and Boltzmann transport (11 atoms, 9 bands, 6,302 irreducible k-points): 3.7 min on 32 vCPUs (AMD EPYC).", "Together these used 4.8 vCPU-hours."]}}